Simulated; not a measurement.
{"formula": "BaCrTeO6", "space_group": "C2", "property": "lattice thermal conductivity", "of": {"temperature_K": 300}, "method": {"name": "the phonons' Boltzmann equation with three-phonon, four-phonon and isotope scattering but none by spins, and wave-like tunnelling between branches, on forces from r²SCAN", "program": "The DFT code, phono3py 4.13 and FourPhonon 1.3, with our own scripts for the force constants", "known_error": "In our test of r²SCAN near 300 K on 44 crystals that are bonded in three dimensions, it lay typically 13% above single crystals' measured values and 50% above polycrystals', and one in ten was off by a factor of 2. None of those was a metal or a magnet, or held hydrogen."}, "notes": ["The crystal is taken as perfectly ordered, and any mixing of its elements on one kind of site, as in a solid solution, would usually lower the conductivity, and greatly if their masses differ widely.", "The conductivity is a mean over directions, for the perfect lattice as it is at 0 K, whether or not that survives to this temperature.", "The force constants were fitted to the forces in 78 randomly displaced supercells, with Born charges found by perturbation theory with PBEsol+U, on the crystal as relaxed in that, with a U of 2.8 eV on Cr.", "The strongest bonds set the cubic forces' share, which says little of a loosely held atom.", "The carriers' medians are weighted by the heat that each mode carries, and that of the free path needn't be the product of the other two. These medians follow whichever modes still carry the heat, so more scattering can raise them.", "Branches are counted from the lowest at each wavevector.", "The phonons' mesh has 1,386 wavevectors, and a listed mode's share of the heat is that of all its equivalent wavevectors together. The modes nearest Γ also stand for the longer waves that the mesh misses, so their shares, and those of the lowest frequencies, depend on the mesh.", "Tunnelling between branches is in the conductivity, and is left out of the shares of the heat and of the medians.", "An element's sites are numbered in the order in which the structure lists them.", "The heat capacity and the diffusivity too are the vibrations' alone.", "Wavevectors q are in the reciprocal axes of the conventional cell. After ≡ comes the shortest equivalent one.", "The values leave out spin–orbit coupling.", "The remaining notes are on the crystal's structure and ground state.", "r²SCAN can choose the wrong magnetic order, or give one to a crystal that really has none."], "caution": "The crystal's structure or ground state is in some doubt; see the notes after the results.", "structure": {"cell": {"a": 5.215, "b": 8.814, "c": 5.781, "beta": 91.28}, "sites": [["Ba", "2a", 0, 0, 0], ["Cr", "2b", 0, 0.6728, 0.5], ["Te", "2b", 0, 0.3308, 0.5], ["O", "4c", 0.1094, 0.4986, 0.6883], ["O", "4c", 0.1949, 0.1919, 0.6893], ["O", "4c", 0.1955, 0.7982, 0.6893]], "relaxed_in": "r²SCAN", "starting_structure": "a calculated one from the Alexandria database"}, "values": {"conductivity_W_per_m_K": 3.4, "conductivity_by_axis_W_per_m_K": {"a": 4.0, "b": 3.8, "c": 2.2}, "isotopically_pure_conductivity_W_per_m_K": 3.4, "conductivity_in_100_nm_grains_W_per_m_K": 2.6, "conductivity_by_axis_within_one_100_nm_grain_W_per_m_K": {"a": 3.1, "b": 3.1, "c": 1.6}, "frequency_below_which_heat_is_carried_in_100_nm_grains_cm-1": {"50%": 65, "90%": 233}, "percent_of_heat_by_the_lowest_three_branches_in_100_nm_grains": 65, "lattice_thermal_diffusivity_mm2_per_s": 1.6, "isochoric_heat_capacity_MJ_per_m3_K": 2.09, "heat_carriers": {"median_free_path_nm": 17, "median_speed_km_per_s": 2.8, "median_lifetime_ps": 7.0, "percent_of_heat_capacity_that_carries_half_the_heat": 1.4}, "frequency_below_which_heat_is_carried_cm-1": {"50%": 56, "90%": 181}, "percent_of_heat_by_frequency_cm-1": {"0 to 50": 42, "50 to 100": 36, "100 to 150": 8, "150 to 200": 5, "200 to 250": 1, "250 to 300": 1, "300 to 350": 3, "over 350": 4}, "percent_of_heat_by_branch": {"1": 20, "2": 25, "3": 28, "4": 4, "5": 4, "6": 5, "7 to 27": 13}, "modes_that_carry_the_most_heat": [{"branch": 3, "at": "q = (1/11, 0, 0)", "equivalent_wavevectors": 2, "frequency_cm-1": 37, "speed_km_per_s": 6.2, "lifetime_ps": 40, "percent_of_heat": 4.0}, {"branch": 3, "at": "q = (0, 1/7, 0)", "equivalent_wavevectors": 2, "frequency_cm-1": 34, "speed_km_per_s": 6.2, "lifetime_ps": 38, "percent_of_heat": 3.4}, {"branch": 3, "at": "q = (0, 0, 1/9)", "equivalent_wavevectors": 2, "frequency_cm-1": 30, "speed_km_per_s": 4.6, "lifetime_ps": 37, "percent_of_heat": 2.4}, {"branch": 3, "at": "q = (1/11, 1/7, 0)", "equivalent_wavevectors": 4, "frequency_cm-1": 48, "speed_km_per_s": 5.7, "lifetime_ps": 14, "percent_of_heat": 2.0}, {"branch": 2, "at": "q = (0, 1/7, 1/9)", "equivalent_wavevectors": 4, "frequency_cm-1": 27, "speed_km_per_s": 3.3, "lifetime_ps": 34, "percent_of_heat": 1.7}, {"branch": 3, "at": "q = (0, 1/7, 1/9)", "equivalent_wavevectors": 4, "frequency_cm-1": 43, "speed_km_per_s": 5.2, "lifetime_ps": 12, "percent_of_heat": 1.5}, {"branch": 2, "at": "q = (1/11, 0, 1/9)", "equivalent_wavevectors": 2, "frequency_cm-1": 27, "speed_km_per_s": 2.9, "lifetime_ps": 60, "percent_of_heat": 1.2}, {"branch": 3, "at": "q = (1/11, 1/7, 1/9)", "equivalent_wavevectors": 4, "frequency_cm-1": 52, "speed_km_per_s": 5.1, "lifetime_ps": 11, "percent_of_heat": 1.2}], "heat_capacity_weighted_anharmonic_linewidth_percent_of_frequency": 3.0, "cubic_forces_at_classical_thermal_displacements_percent_of_harmonic": 14, "four_phonon_percent_of_heat_carrying_phonons_scattering": 5, "tunnelling_percent_of_conductivity": 8}, "ground_state": {"method": "r²SCAN", "program": "dft", "energy_above_hull_meV_per_atom": 30, "magnetic_order": "antiferromagnetic"}, "notes_on_the_results": {"notes": ["The forces are those of the antiferromagnetic state that was calculated, at 0 K. Its spins then have less symmetry than the crystal, so the fit averages the force constants over their domains, and misses the harmonic forces by 2.1%. Heat that the spins carry is left out, and so is their scattering of phonons. That scattering would lower the lattice's part, above all where the spins are disordered. In our test at 300 K, MnF₂, MnO and MnTe, and NiO and Fe₂O₃ with a U, came out at 0.7 to 1.4 times their measured conductivities, but Cr₂O₃ at 3.4 times.", "The conductivity would be 5% higher without four-phonon scattering, and unchanged in the relaxation-time approximation.", "Our own correction for the longest sound waves, which phono3py's mesh samples poorly, gives 10% of the conductivity.", "The grains' walls are taken to scatter every phonon. The conductivity in grains includes 0.28 W/(m K) of tunnelling, which was calculated again with the walls' scattering added to the modes' widths. The values by axis within one grain include tunnelling.", "Tunnelling isn't calculated again for the mean values without four-phonon scattering and with one isotope of each element, but is held at 0.28 W/(m K).", "By the fitted force constants, the lowest optical mode at Γ is 91 cm⁻¹, moving the atoms mostly along b, with 66% of its kinetic energy on Ba, 15% on Te and 13% on O; and the lowest mode of the waves that double the cell, at the zone-boundary point q = (1, 0, 0) ≡ (0, 1, 0), is 35 cm⁻¹, with 50% of its kinetic energy on Te, 30% on O (15% on O2 and 11% on O3) and 18% on Cr. Under 40 cm⁻¹ the fit can be off by tens of cm⁻¹, and can hide a weak instability. A mode can be low because its atoms are heavy, so these shares needn't show which atom is held most loosely.", "A separate calculation of its harmonic spectrum, by frozen waves, found no imaginary mode at its own wavevectors.", "The remaining notes are on the crystal's structure and ground state.", "Without a U, the gap in r²SCAN of a compound with moments on an open d shell can be several times too narrow."]}, "run_times": {"this_property": ["Drawing of randomly displaced supercells: 2 s on 4 vCPUs (AMD EPYC).", "r²SCAN single point, 82 runs (spin-polarised): from 13 s (54 atoms, 8 k-points) to 2.4 min (72 atoms, 12 k-points) on 16 vCPUs, summing to 65 min.", "PBEsol+U single point, 4 runs (18 atoms, spin-polarised): from 17 s (24 k-points, light settings) to 26 s (45 k-points) on 4 vCPUs (AMD EPYC), summing to 84 s.", "PBEsol+U search for the lowest filling of the orbitals, 2 runs (18 atoms, 12 k-points, spin-polarised, light settings): 12 to 51 s each on 4 vCPUs (AMD EPYC).", "PBEsol+U relaxation, 2 runs (18 atoms, spin-polarised): 26 s (45 k-points, 9 steps) and 32 s (168 k-points, 2 steps) on 16 vCPUs (AMD EPYC).", "PBEsol+U single point with band energies, 3 runs (18 atoms, 168 k-points, spin-polarised): from 31 s (bands at 15 k-points) to 54 s (bands at 146 k-points) on 16 vCPUs (AMD EPYC), summing to 2.0 min.", "PBEsol+U DFPT permittivity and Born charges with their ground state (18 atoms, 96 k-points, further k-points of its own for the field's response, spin-polarised): 49 s on 16 vCPUs (AMD EPYC).", "phono3py and FourPhonon, phonon Boltzmann transport with three-phonon scattering and randomly sampled four-phonon processes, after a fit of force constants to given forces (9 atoms, 1,386 three-phonon q-points): 8.5 min on 16 vCPUs (Intel Xeon).", "Together these used 21 vCPU-hours."]}}